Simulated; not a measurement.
{"formula": "Ni2PdSe4", "space_group": "Fd-3m", "property": "band gap", "method": {"name": "HSE06, without phonons or spin–orbit coupling", "program": "dft", "known_error": "In our tests HSE06 left no gap in two magnets that are measured to have one of about 1 eV or more."}, "notes": ["The calculation keeps the crystal's symmetry, so it could miss a gap that needs orbitals or charges to order, or atoms to pair."], "caution": "Some of these results are doubtful; see the notes after them.", "values": {"band_gap_eV": 0.0, "sizes_of_the_largest_moments_within_atomic_spheres_μB": {"Ni": 0.87, "Pd": 0.37, "Se": 0.13}}, "structure": {"origin_choice": 2, "cell": {"a": 10.153}, "sites": [["Ni", "16c", 0, 0, 0], ["Pd", "8b", 0.375, 0.375, 0.375], ["Se", "32e", 0.2361, 0.2361, 0.2361]], "relaxed_in": "r²SCAN", "starting_structure": "a calculated one from the Alexandria database"}, "ground_state": {"method": "r²SCAN", "program": "dft", "energy_above_hull_meV_per_atom": 13, "band_gap_eV": 0.0, "magnetic_order": "ferromagnetic"}, "notes_on_the_results": {"notes": ["Neither spin has a gap at the Fermi level in HSE06.", "HSE06's run for the gap ends with other moments than the ground state's: the moment on one Pd goes from 0.07 to 0.37 μB and some moments are opposed to the others.", "The remaining notes are on the crystal's structure and ground state.", "DFT often gives a metal weak moments that the real one lacks, so this one's may not be real."]}, "run_times": {"this_property": ["HSE06 single point with band energies, 2 runs (14 atoms, 4×4×4 k-mesh, bands at 2 k-points, spin-polarised): 72 s to 1.7 min each on 16 vCPUs (AMD EPYC).", "PBEsol+U single point, 6 runs (14 atoms, 2×2×2 k-mesh, spin-polarised): 6 to 12 s each on 4 vCPUs (AMD EPYC), summing to 55 s.", "PBEsol+U search for the lowest filling of the orbitals (14 atoms, 2×2×2 k-mesh, spin-polarised, light settings): 15 s on 4 vCPUs (AMD EPYC).", "Together these used 51 vCPU-minutes."]}}